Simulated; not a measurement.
{"formula": "Ag2CuAuF6", "space_group": "P-1", "property": "a calculation that gave no result", "of": {"calculation": "a fit to the energies of spin orders", "settings": {"transition": "Néel"}}, "method": {"name": "a fit to the energies of spin orders, for the crystal as relaxed in r²SCAN", "program": "The DFT code for the ground state"}, "notes": ["The remaining notes are on the crystal's structure and ground state.", "r²SCAN can choose the wrong magnetic order, or give one to a crystal that really has none."], "caution": "Some of these results are doubtful; see the notes after them.", "structure": {"cell": {"a": 5.114, "b": 5.665, "c": 5.63, "alpha": 116.84, "beta": 89.62, "gamma": 108.71}, "sites": [["Ag", "2i", 0.3011, 0.4908, 0.7092], ["Cu", "1a", 0, 0, 0], ["Au", "1f", 0.5, 0, 0.5], ["F", "2i", 0.1156, 0.8016, 0.5841], ["F", "2i", 0.2548, 0.3573, 0.0796], ["F", "2i", 0.2859, 0.9154, 0.1352]], "relaxed_in": "r²SCAN", "starting_structure": "a calculated one from the Alexandria database"}, "ground_state": {"method": "r²SCAN", "program": "dft", "energy_above_hull_meV_per_atom": 68, "magnetic_order": "antiferromagnetic"}, "notes_on_the_results": {"notes": ["Those differ slightly, which adds to the error of any difference between the runs, and can by itself fail a check.", "The calculation in r²SCAN gave no ordering temperature. The couplings were to be fitted to the energies of collinear orders. 15 runs were made, in cells of up to 20 atoms, of which 3 are left out, for moments that changed their sizes or directions. The k-meshes have 75 to 150 points. That leaves too few to fix the couplings, so there are no values. Spins that turn over or change size with their order don't follow a Heisenberg model.", "The remaining notes are on the crystal's structure and ground state.", "Without a U, the gap in r²SCAN of a compound with moments on an open d shell can be several times too narrow."]}, "run_times": {"this_calculation": ["r²SCAN single point, 12 runs (spin-polarised): from 11 s (10 atoms, 150 k-points) to 38 s (20 atoms, 80 k-points) on 16 vCPUs (AMD EPYC), summing to 4.1 min.", "r²SCAN single point, 3 runs (20 atoms, 75 k-points, spin-polarised): 46 s each on 16 vCPUs (AMD EPYC), summing to 2.3 min.", "Together these used 1.7 vCPU-hours."]}}